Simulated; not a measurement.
{"formula": "Cd2MnNpO6", "space_group": "R-3", "property": "refractive index and optical absorption", "method": {"name": "r²SCAN+U by independent particles, moved to HSE06's gap, without excitons, local fields, phonons or spin–orbit coupling", "program": "dft", "known_error": "We have no test on magnets, and in our tests on 54 other crystals with direct gaps over 1.2 eV, it missed the refractive index measured below the gap by 3% on average."}, "notes": ["In a magnet one shift for all transitions is crude, and those within an ion's own shell, which colour many such crystals, are missing. With Np, spin–orbit coupling could lower the edge by anything from almost nothing to about 1.2 eV, and no value from this spectrum is corrected for that. If p, d or f levels of Np form a band edge, spin–orbit coupling mixes them, which can brighten a weak or forbidden transition, though not one that parity forbids. r²SCAN+U misplaces the f levels of Np, so the transitions from or to them are unreliable.", "Spin–orbit coupling, which is left out, splits a partly filled f shell, and may change the gap and this spectrum markedly.", "The onsets share the error of HSE06's gap. We have no test on such magnets, and in our tests on four magnetic dioxides of actinides HSE06 missed the measured gap by 0.3 eV on average.", "Coordinates of k are in the reciprocal axes of the conventional cell.", "The remaining notes are on the crystal's structure and ground state.", "A partly filled 5f shell has several states in r²SCAN, and a calculation can end in one that is up to 0.1 eV per atom above the lowest, with another gap and another ranking of the magnetic orders.", "The ground state's moments on neptunium are the spins alone, without the orbital moments that spin–orbit coupling brings. The real moments on neptunium, and their order, may be quite different, or they may vanish.", "r²SCAN puts the filled 5f levels of neptunium too high and the empty ones too low, so the real gap may be much wider than r²SCAN's, as it was by 1.5 to 2 eV in our tests of three dioxides.", "r²SCAN+U can choose the wrong magnetic order, or give one to a crystal that really has none."], "caution": "Some of these results are doubtful; see the notes after them.", "values": {"refractive_index_at_long_wavelengths": 2.47, "electronic_permittivity": 6.09, "refractive_index_at_589_nm": 3.39, "refractive_index_at_589_nm_by_polarisation": {"across c": 3.13, "along c": 3.86}, "birefringence_at_long_wavelengths": 0.058, "birefringence_at_589_nm": 0.731, "abbe_number": null, "onset_of_direct_absorption_at_1_per_μm_eV": 2.07, "onset_above_band_gap_eV": 0.28, "onset_of_direct_absorption_at_10_per_μm_eV": 2.14, "direct_absorption_at_589_nm_per_μm": 4.9, "efficiency_of_an_ideal_solar_cell_0.5_μm_thick_by_direct_absorption_percent": 17.7}, "structure": {"cell": {"a": 5.6, "c": 14.459}, "sites": [["Cd", "6c", 0, 0, 0.2734], ["Mn", "3a", 0, 0, 0], ["Np", "3b", 0, 0, 0.5], ["O", "18f", 0.0139, 0.3948, 0.2529]], "relaxed_in": "r²SCAN+U (U = 1.7 eV on Mn)", "starting_structure": "a calculated one from the Alexandria database"}, "ground_state": {"method": "r²SCAN+U", "program": "dft", "energy_above_hull_meV_per_atom": 29, "magnetic_order": "ferromagnetic"}, "notes_on_the_results": {"notes": ["Every transition is moved up by 0.83 eV, which makes the least direct gap 2.07 eV, as in HSE06. The band gap in HSE06 is 1.78 eV, and without phonons nothing is absorbed between the two.", "The transition across r²SCAN+U's least direct gap, at the zone-boundary point k = (0, 0.5, 1), is weak: its Kane energy 2|p|²/m is 0.47 eV, as a mean over polarisations (0.14 across c and 1.1 along c). The first transition at that point whose mean Kane energy is 1 eV or more lies 0.48 eV higher. But absorption is strong just above that gap, so the transition across the least direct gap doesn't describe the edge.", "The polarisations' onsets lie close together: their spread, from where one reaches 1 per μm to where all do, is 0.02 eV.", "Up to 9 eV, the mean ε₂, smoothed by 0.1 eV, has peaks of 5.9 at 2.6 eV, 5.0 at 3.3 eV, 4.3 at 5.6 eV and 4.2 at 7.4 eV.", "Light of 589 nm lies above the direct gap, so the index there is the real part of a complex one, which we haven't tested and which can change fast with the wavelength. The mean index rises by 0.1000 from 656 to 486 nm, for an Abbe number of 24.0, which doesn't count, since the crystal absorbs at or near those wavelengths.", "Sunlight (AM1.5G) offers 20.1 mA/cm² above the band gap of 1.78 eV, of which a film 500 nm thick on a mirror, with no reflection at its front, absorbs 13.1 by direct transitions. With only the radiative loss of a perfect absorber with that gap, a film's efficiency would be 17.7%."]}, "run_times": {"this_property": ["HSE06 single point with band energies, 2 runs (10 atoms, 4×4×4 k-mesh, bands at 1 k-point, spin-polarised): 51 to 96 s each on 16 vCPUs (Intel Xeon).", "PBEsol+U single point, 2 runs (10 atoms, 25 k-points, spin-polarised): 7 to 9 s each on 4 vCPUs (Intel Xeon).", "PBEsol+U search for the lowest filling of the orbitals (10 atoms, 25 k-points, spin-polarised, light settings): 3.5 min on 4 vCPUs (Intel Xeon).", "r²SCAN+U single point with independent-particle optics, 2 runs (10 atoms, 7×7×7 k-mesh, spin-polarised): 28 s (1 k-point for the optics, 31 empty bands) and 3.8 min (47 empty bands, k·p interpolation between the k-points) on 16 vCPUs (Intel Xeon).", "Together these used 2.0 vCPU-hours."]}}